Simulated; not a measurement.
{"formula": "Ba4Au3Ge", "space_group": "Pmm2", "property": "plasma frequency and Fermi velocity", "method": {"name": "r²SCAN", "program": "The DFT code and BoltzTraP2 26.3.1", "known_error": "In our tests on 28 metals, its plasma frequencies missed the measured ones by 13% in the median and were mostly too high, most of all in the magnets Fe and FeSn, at 1.7 and 2.6 times the measured."}, "notes": ["BoltzTraP2 interpolated the bands from 368 irreducible k-points. The sums over the Fermi surface are at 300 K, without spin–orbit coupling. The plasma frequency is Drude's, unscreened. All electrons are taken to have one mean free path λ, which isn't calculated. Correlations that make electrons heavier are left out."], "structure": {"cell": {"a": 4.739, "b": 4.798, "c": 11.846}, "sites": [["Ba", "1a", 0, 0, 0], ["Ba", "1b", 0, 0.5, 0.2728], ["Ba", "1c", 0.5, 0, 0.4977], ["Ba", "1d", 0.5, 0.5, 0.7802], ["Au", "1a", 0, 0, 0.7106], ["Au", "1b", 0, 0.5, 0.5633], ["Au", "1c", 0.5, 0, 0.1988], ["Ge", "1d", 0.5, 0.5, 0.0739]], "relaxed_in": "r²SCAN", "starting_structure": "a calculated one from the Alexandria database"}, "values": {"plasma_frequency_eV": 2.65, "rms_fermi_velocity_1e5_m_per_s": 3.88, "resistivity_times_mean_free_path_1e-16_ohm_m2": 28.8, "lowest_plasma_frequency_eV": 1.46, "highest_plasma_frequency_eV": 3.22, "resistivity_times_mean_free_path_along_best_axis_1e-16_ohm_m2": 20.2, "resistivity_times_mean_free_path_along_worst_axis_1e-16_ohm_m2": 85.6}, "ground_state": {"method": "r²SCAN", "program": "dft", "energy_above_hull_meV_per_atom": 49, "magnetic_order": "none"}, "notes_on_the_results": {"notes": ["The plasma frequency is 3.22 eV along b, 2.92 along a and 1.46 along c, with a root mean square of 2.65. On their own k-mesh, these sums have 0.60 states per eV and atom at the Fermi level.", "The resistivity times λ is 20.2 × 10⁻¹⁶ Ω m² along b, 23.4 along a and 85.6 along c, with a harmonic mean of 28.8."]}, "run_times": {"this_property": ["r²SCAN single point with band energies (8 atoms, 168 k-points, bands at 64 k-points): 19 s on 4 vCPUs (AMD EPYC).", "r²SCAN single point with band energies, 4 runs (8 atoms, 168 k-points): from 12 s (bands at 140 k-points) to 33 s (bands at 320 k-points) on 16 vCPUs, summing to 95 s.", "BoltzTraP2, band interpolation and Boltzmann transport, 3 runs (8 atoms, 7 bands): from 3 s (64 irreducible k-points) to 4 s (368 irreducible k-points) on 4 vCPUs (Intel Xeon), summing to 10 s.", "Together these used 27 vCPU-minutes."]}}